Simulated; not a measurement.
{"material": "amorphous Al₇₃Si₁₄Y₁₃ oxide", "family": "silicate glasses and oxynitrides", "design": {"base": "Al", "second": "Y", "second_percent": 13, "third": "Si", "third_percent": 14, "fourth": null, "fourth_percent": 0, "nitrogen": 0}, "nominal_atomic_percent": {"Al": 28.4, "O": 61.09, "Si": 5.45, "Y": 5.06}, "method": "One cell of this glass, which learned potentials quenched from the melt and DFT then relaxed. One cell's values scatter about the glass's. Springs kept the hot anions from pairing. So fast a quench leaves more disorder than a real glass has, and the composition may really crystallise or unmix. VASP then calculated the cells in r²SCAN+rVV10 at one k-point, without spin. A cell counts as relaxed if no force is over 0.15 eV/Å. A learned potential proposes how the ions follow a strain or a field, and directions in which it slides are pinned. That can leave one cell's modulus a fifth too high. The moduli are Voigt's averages, an upper bound. Neighbours are counted within 1.32 times the cation's usual distance to its three nearest anions, and their means are over the cations. The mean bond length averages each kind of bond's median. The formation energy is from the elements' crystals and molecules, whose runs had their own cutoff and k-meshes, with no correction. The electrons' responses are plain r²SCAN's. The spectrum is of independent electrons on a finer mesh, with the empty bands raised by HSE06's shift. Tauc's line is fitted where α is 30,000 to 200,000 per cm, and no gap is given where it ends well below the cells' lowest transitions. The index is at 633 nm, from ε∞ in a finite field, with that spectrum's dispersion.", "check_against_measurements": {"summary": "Against measurements on dense films and bulk glasses of oxides and oxynitrides, this method's mean error, and its root-mean-square error in a change, were: density 1% low and 5% (45 cases); Young's modulus 18% low and 21% (29 cases); index 1% high and 3% (34 cases); dielectric constant κ 3% low and 37% (76 cases); Tauc gap 13% low and 23% (31 cases, and 1 with no value). Over amorphous materials of all sorts, they were 1% high and 2% for 50 bond lengths, and 1% high and 13% for 53 coordination numbers. No formation energy or thermal conductivity was compared.", "properties": {"density": {"bar": "met", "least_change_taken_as_resolved": "12%"}, "Young's modulus": {"bar": "missed, with an error in a change of 21% (23% among films), against a bar of 11% and 64% for predicting no change", "least_change_taken_as_resolved": "26%"}, "refractive index": {"bar": "missed, with an error in a change of 4.1% among films, against a bar of 3.5% and 19% for predicting no change", "least_change_taken_as_resolved": "7%"}, "dielectric constant κ": {"bar": "missed, with an error in a change of 37% (45% among films), against a bar of 15% and 90% for predicting no change", "least_change_taken_as_resolved": "57%"}, "Tauc gap": {"bar": "missed, with an error in a change of 23%, against a bar of 9% and 39% for predicting no change", "least_change_taken_as_resolved": "26%"}, "mean bond length": {"bar": "missed, with an error in a change of 2.7% among films, against a bar of 2% and 22% for predicting no change", "least_change_taken_as_resolved": "4%"}, "mean coordination number": {"bar": "missed, with an error in a change of 13% (15% among films), against a bar of 10% and 69% for predicting no change", "least_change_taken_as_resolved": "17%"}}}, "atoms_in_the_cell": {"Al": 29, "O": 61, "Si": 5, "Y": 5}, "density_g_per_cm3": 3.414, "youngs_modulus_gpa": 135.916, "mean_coordination": 4.667, "mean_bond_length_angstrom": 1.884, "formation_energy_ev_per_atom": -3.274, "static_dielectric_constant": 8.578, "refractive_index": 1.705, "tauc_gap_ev": 6.108, "bulk_modulus_gpa": 105.752, "shear_modulus_gpa": 52.853, "electronic_dielectric_constant": 2.86, "hse06_gap_between_levels_at_gamma_ev": 5.621, "failures": [], "structure_from_the_learned_potential": {"cubic_cell_side_angstrom": 10.465, "positions_angstrom": {"Al": [[3.3, 8.866, 7.62], [1.536, 9.474, 10.311], [4.235, 0.681, 0.631], [6.2, 2.49, 9.173], [2.25, 10.231, 2.648], [5.9, 9.635, 9.332], [10.143, 1.054, 1.89], [7.004, 7.775, 6.347], [9.994, 7.171, 1.172], [6.127, 3.035, 6.266], [2.192, 1.114, 8.545], [2.73, 0.668, 5.471], [1.513, 6.849, 9.224], [6.232, 4.196, 3.171], [5.522, 0.252, 6.768], [6.902, 1.385, 1.775], [4.257, 8.186, 1.522], [1.176, 4.373, 0.499], [8.59, 5.895, 4.844], [4.938, 5.532, 5.88], [3.36, 8.011, 4.542], [0.065, 10.447, 7.056], [8.005, 0.275, 5.765], [4.856, 10.394, 3.558], [7.2, 5.607, 8.171], [9.938, 7.218, 6.988], [0.604, 2.14, 4.52], [2.955, 3.283, 3.043], [8.699, 3.146, 3.557]], "O": [[2.194, 5.383, 9.927], [5.917, 0.844, 8.5], [10.222, 2.609, 2.884], [6.322, 4.991, 1.539], [2.42, 2.126, 4.282], [8.737, 9.992, 4.371], [1.837, 7.3, 3.724], [7.507, 9.356, 9.837], [2.263, 2.774, 8.092], [8.593, 4.768, 6.232], [8.193, 4.809, 3.547], [4.495, 8.677, 3.279], [9.121, 2.402, 5.174], [5.962, 7.521, 1.461], [2.17, 4.802, 3.577], [0.072, 8.801, 6.596], [8.261, 7.188, 7.467], [7.479, 7.257, 4.686], [4.842, 9.51, 0.317], [8.626, 5.068, 9.099], [0.73, 5.827, 1.66], [6.029, 6.39, 6.917], [6.363, 0.04, 2.754], [2.826, 0.627, 10.078], [10.144, 6.654, 5.254], [4.541, 3.389, 9.219], [6.732, 1.471, 5.924], [7.142, 2.654, 2.944], [10.297, 3.457, 10.393], [4.509, 2.44, 6.752], [6.75, 9.482, 6.144], [7.963, 2.482, 9.666], [0.887, 0.88, 5.79], [4.506, 0.305, 5.221], [4.046, 6.371, 4.71], [2.857, 7.897, 6.26], [3.727, 0.745, 2.366], [0.71, 0.161, 8.655], [8.499, 0.884, 1.371], [8.334, 6.706, 1.001], [0.793, 6.336, 7.711], [0.41, 7.846, 10.269], [5.679, 1.771, 0.509], [0.688, 0.371, 3.135], [5.893, 4.273, 5.015], [2.93, 0.138, 7.224], [9.753, 3.01, 7.839], [0.319, 0.111, 0.582], [2.405, 3.438, 1.335], [4.594, 3.673, 2.695], [6.23, 6.054, 9.689], [0.6, 3.758, 5.59], [3.63, 4.833, 6.956], [9.732, 8.215, 2.53], [6.607, 3.782, 7.8], [2.482, 9.018, 1.395], [2.444, 9.672, 4.352], [3.393, 6.494, 1.714], [8.88, 0.389, 7.287], [5.01, 9.104, 7.877], [2.485, 8.357, 9.085]], "Si": [[6.807, 6.331, 0.716], [9.135, 3.583, 9.268], [9.622, 3.533, 6.327], [2.076, 6.125, 2.631], [3.702, 3.406, 7.783]], "Y": [[0.18, 8.901, 4.371], [4.252, 4.616, 0.6], [8.957, 0.343, 9.612], [1.853, 5.738, 5.728], [7.604, 8.623, 2.841]]}}, "structure_relaxed_by_dft": {"cubic_cell_side_angstrom": 10.446, "positions_angstrom": {"Al": [[3.29, 8.848, 7.6], [1.55, 9.454, 10.297], [4.227, 0.689, 0.627], [6.183, 2.485, 9.155], [2.229, 10.22, 2.635], [5.886, 9.611, 9.3], [10.12, 1.057, 1.89], [6.978, 7.767, 6.358], [9.979, 7.155, 1.174], [6.107, 3.037, 6.252], [2.177, 1.116, 8.538], [2.726, 0.669, 5.469], [1.522, 6.832, 9.214], [6.224, 4.196, 3.168], [5.518, 0.253, 6.753], [6.887, 1.39, 1.773], [4.259, 8.174, 1.521], [1.181, 4.348, 0.493], [8.568, 5.887, 4.839], [4.922, 5.534, 5.863], [3.351, 8.001, 4.529], [0.062, 10.426, 7.048], [7.993, 0.298, 5.75], [4.836, 10.386, 3.557], [7.17, 5.594, 8.161], [9.914, 7.192, 6.993], [0.602, 2.107, 4.492], [2.956, 3.268, 3.04], [8.692, 3.156, 3.534]], "O": [[2.202, 5.36, 9.906], [5.894, 0.842, 8.478], [10.209, 2.62, 2.856], [6.315, 4.987, 1.544], [2.425, 2.12, 4.284], [8.725, 9.983, 4.364], [1.831, 7.292, 3.71], [7.502, 9.314, 9.761], [2.24, 2.776, 8.086], [8.575, 4.744, 6.209], [8.175, 4.814, 3.536], [4.49, 8.668, 3.274], [9.12, 2.381, 5.142], [5.969, 7.523, 1.464], [2.171, 4.789, 3.566], [0.05, 8.779, 6.599], [8.237, 7.155, 7.458], [7.456, 7.249, 4.696], [4.845, 9.501, 0.313], [8.602, 5.056, 9.076], [0.735, 5.81, 1.65], [5.998, 6.385, 6.916], [6.343, 0.054, 2.757], [2.823, 0.618, 10.057], [10.121, 6.638, 5.254], [4.526, 3.378, 9.2], [6.714, 1.48, 5.904], [7.137, 2.658, 2.934], [10.279, 3.437, 10.37], [4.486, 2.441, 6.731], [6.75, 9.474, 6.135], [7.938, 2.473, 9.65], [0.887, 0.87, 5.786], [4.498, 0.293, 5.225], [4.043, 6.369, 4.682], [2.84, 7.885, 6.243], [3.712, 0.749, 2.357], [0.706, 0.146, 8.649], [8.479, 0.859, 1.369], [8.335, 6.675, 0.974], [0.791, 6.316, 7.707], [0.416, 7.83, 10.252], [5.667, 1.777, 0.507], [0.679, 0.399, 3.157], [5.885, 4.277, 5.007], [2.916, 0.139, 7.219], [9.732, 2.993, 7.822], [0.343, 0.109, 0.605], [2.407, 3.419, 1.335], [4.594, 3.658, 2.694], [6.197, 6.032, 9.675], [0.611, 3.741, 5.576], [3.616, 4.833, 6.938], [9.711, 8.199, 2.53], [6.582, 3.778, 7.786], [2.49, 9.0, 1.398], [2.441, 9.66, 4.336], [3.4, 6.487, 1.703], [8.862, 0.406, 7.272], [4.999, 9.082, 7.848], [2.494, 8.337, 9.074]], "Si": [[6.8, 6.324, 0.715], [9.112, 3.571, 9.248], [9.61, 3.513, 6.307], [2.082, 6.115, 2.619], [3.68, 3.407, 7.767]], "Y": [[0.183, 8.875, 4.375], [4.258, 4.601, 0.598], [8.947, 0.328, 9.595], [1.838, 5.72, 5.715], [7.588, 8.624, 2.863]]}}, "run_times": ["melt and quench on the learned potential PET-MAD-S 1.6 (with VASP's single points, to correct its pressure), 6 runs (100 to 103 atoms): 3,390 to 5,311 s each on 4 vCPUs (AMD EPYC, Intel Xeon).", "r²SCAN+rVV10 relaxation in VASP, 6 runs (100 to 103 atoms): 215 to 332 s each on 16 vCPUs (AMD EPYC, Intel Xeon).", "r²SCAN response to a field in VASP, 4 runs (100 to 103 atoms): 648 to 1,501 s each on 16 vCPUs (AMD EPYC, Intel Xeon).", "r²SCAN+rVV10 force constants in VASP, 4 runs (100 to 103 atoms): 502 to 657 s each on 16 vCPUs (AMD EPYC, Intel Xeon).", "r²SCAN+rVV10 elastic constants in VASP, 6 runs (100 to 103 atoms): 524 to 1,007 s each on 16 vCPUs (AMD EPYC, Intel Xeon).", "HSE06 levels in VASP, 4 runs (100 to 103 atoms): 89 to 166 s each on 16 vCPUs (AMD EPYC, Intel Xeon).", "r²SCAN optical spectrum in VASP, 4 runs (100 to 103 atoms): 446 to 707 s each on 16 vCPUs (AMD EPYC, Intel Xeon)."]}